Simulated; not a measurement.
{"formula": "Y2Sb", "space_group": "P4/nmm", "property": "magnetic moments under pressure", "method": {"name": "r²SCAN+rVV10, from cells of slightly less and more volume with the shape and atoms relaxed, at 0 K", "program": "dft", "known_error": "In our tests of r²SCAN on three strongly magnetic metals, the net moment's fall with pressure was within 12% of the measured one in two of them, but three times too small in YFe₂, and in 29 crystals whose d ln m/d ln V was 1 or more, another meta-GGA found no magnetic order in half, and typically differed by a factor of two in the rest."}, "notes": ["The values leave out spin–orbit coupling."], "caution": "The crystal's structure or ground state is in some doubt; see the notes after the results.", "structure": {"origin_choice": 2, "cell": {"a": 4.466, "c": 8.441}, "sites": [["Y", "2a", 0.75, 0.25, 0], ["Y", "2c", 0.25, 0.25, 0.3523], ["Sb", "2c", 0.25, 0.25, 0.7204]], "relaxed_in": "r²SCAN+rVV10", "starting_structure": "a calculated one from the Open Quantum Materials Database"}, "values": {"log_moment_slope_with_log_volume": 2.02, "hydrostatic_bulk_modulus_GPa": 65.8}, "ground_state": {"method": "r²SCAN+rVV10", "program": "dft", "energy_above_hull_meV_per_atom": 6, "magnetic_order": "ferromagnetic", "kind_of_order_is_decided_in_this_method": false}, "notes_on_the_results": {"notes": ["With 2% less and more volume (steps of 0.02 in ln V), and the shape and atoms relaxed, in the same magnetic order, the pressure changes by +1.37 and −1.26 GPa, which is a bulk modulus of 65.8 GPa. Each 1% of volume changes a by 0.37% and c by 0.25%.", "The integral of the spin density's size, which is 0.14 μB per atom, changes by −4.18% when squeezed and by +3.89% when stretched, so d ln m/d ln V is 2.02. The net moment changes by −0.009 and +0.010 μB per formula unit.", "The remaining notes are on the crystal's structure and ground state.", "Learned potentials relaxed some other structures of this formula and put them higher, and DFT didn't calculate them, so one may still be lower.", "The magnetic order is undecided, since the lowest states are too close to rank with confidence. DFT often gives a metal weak moments that the real one lacks, so this one's may not be real."]}, "run_times": {"this_property": ["r²SCAN+rVV10 relaxation in a fixed cell, 5 runs (6 atoms, 512 k-points, spin-polarised): from 11 s (1 step) to 26 s (3 steps) on 16 vCPUs, summing to 83 s."]}}